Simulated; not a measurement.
{"material": "amorphous Er₂Mg₂O₅ on GaN", "family": "amorphous insulators on GaN and silicon carbide", "design": {"channel": "GaN", "host": "Mg", "guest": "Er", "share": 0.5, "nitrogen": 0}, "what": "one periodic stack of amorphous Er₂Mg₂O₅ and GaN(0001), with two interfaces", "formula": "Er26Ga120Mg26H18N120O74", "method": "Quenched from the melt with the learned potential PET-MAD, and partly relaxed in r²SCAN (our DFT code) with the channel's inner planes held. The barriers use this stack's line-up, HSE06 edges for the channel, and dielectric-dependent PBE0 edges for the vibrating glass. The channel is two mirrored halves, whose backs are capped with hydrogen and face each other across a gap.", "check_against_measurements": {"summary": "Barriers for holes were compared with 18 photoemission values from three groups, mostly of simple oxides on GaN. A change of insulator within one group's values was 0.63 eV off, against 1.03 eV for predicting no change, but among the metal oxides alone it was hardly better than predicting no change. Barriers for electrons failed the same check (1.6 eV off, no better than no change), and oxynitrides, the interface's own dipole and the other properties are unchecked.", "properties": {"barrier for holes": {"bar": "missed, with an error in a change of 0.63 eV, where 0.5 was allowed and predicting no change gives 1.03", "least_change_taken_as_resolved": "0.65 eV"}}, "failed": {"barrier for electrons": "an error in a change of 1.63 eV, against a bar of 0.50 and 1.60 for predicting no change"}}, "known_limit": "Against 12 measured cases on GaN and SiC, ten of this method's conduction edges were within about 0.8 eV, as often high as low. MgO's was about 3 eV too low, and that of an oxide of Al and Ti 1.5 eV too high. So a change in the barrier for electrons between insulators was no better than predicting none. Where our DFT code holds a lanthanide's 4f shell in the core, it uses pslibrary's PAW files with an added f projector. That projector was set by agreement with VASP, so a repeat in VASP isn't wholly independent.", "caveats": ["The learned potential treated Er as Y. DFT has Er with its 4f shell in the core, so the edges leave out any 4f levels.", "By our own rule, a cell is partly crystallised if its cations' strongest Bragg peak is over half a perfect crystal's. Glassy ones have 0.15 to 0.4 of it, and some lie between.", "The hybrid's gaps of these glasses can miss those of real films by about 2 eV either way. Silica's is 9.9 eV against a measured 8.9 (Afanas'ev and Stesmans, 2000), and MgO's barriers on GaN are 2.3 eV for holes and 0.1 for electrons, against a measured 1.2 and 2.8 (Supardan and colleagues, 2019)."], "against_photoemission": "This very pair wasn't compared. In the check's MgO on GaN, the insulator's conduction edge over the channel's valence edge is 2.91 eV below one group's measured value, and the barrier for holes is 1.12 eV above one group's measured value. This design may miss by another amount.", "quench_ps": 13.8, "partly_crystallised": false, "strongest_bragg_peak_of_the_cations": 0.271, "barriers_ev": {"electrons": 1.106, "holes": 1.431}, "r2scan_gap_at_one_k_point_ev": 2.348, "largest_force_left_ev_angstrom": 0.116, "structure_from_learned_potential": {"lattice_angstrom": [[9.567, 5.524, 0.0], [-9.567, 5.524, 0.0], [0.0, 0.0, 47.308]], "sites_fractional": [["Ga", 0.998, 0.4976, 0.5925], ["Ga", 0.1659, 0.8317, 0.593], ["Ga", 0.0003, 0.9984, 0.5922], ["Ga", 0.1713, 0.341, 0.5928], ["Ga", 0.337, 0.6663, 0.5933], ["Ga", 0.3286, 0.1631, 0.5931], ["Ga", 0.4975, 0.4995, 0.5922], ["Ga", 0.6751, 0.8406, 0.5924], ["Ga", 0.5049, 0.0004, 0.5933], ["Ga", 0.6636, 0.3288, 0.5935], ["Ga", 0.8292, 0.6599, 0.5941], ["Ga", 0.8431, 0.1716, 0.5945], ["N", 0.1686, 0.6665, 0.5802], ["N", 0.335, 0.9982, 0.5802], ["N", 0.1659, 0.1682, 0.5796], ["N", 0.3354, 0.5028, 0.5782], ["N", 0.503, 0.8338, 0.5798], ["N", 0.4972, 0.3311, 0.5799], ["N", 0.6672, 0.6678, 0.5801], ["N", 0.8379, 0.0044, 0.579], ["N", 0.6719, 0.1662, 0.5803], ["N", 0.8297, 0.496, 0.5794], ["N", 0.998, 0.829, 0.5799], ["N", 0.0028, 0.3351, 0.579], ["Ga", 0.1672, 0.6666, 0.5385], ["Ga", 0.3337, 0.9998, 0.5384], ["Ga", 0.1667, 0.1672, 0.5383], ["Ga", 0.3335, 0.5003, 0.5376], ["Ga", 0.5003, 0.8332, 0.5384], ["Ga", 0.4998, 0.333, 0.5384], ["Ga", 0.6671, 0.6669, 0.5385], ["Ga", 0.8339, 0.001, 0.538], ["Ga", 0.6679, 0.1668, 0.5387], ["Ga", 0.8326, 0.4995, 0.5383], ["Ga", 0.9995, 0.8324, 0.5384], ["Ga", 0.0001, 0.3331, 0.5381], ["N", 0.0, 0.5, 0.5247], ["N", 0.1667, 0.8333, 0.5247], ["N", 0.0, 0.0, 0.5247], ["N", 0.1667, 0.3333, 0.5247], ["N", 0.3333, 0.6667, 0.5247], ["N", 0.3333, 0.1667, 0.5247], ["N", 0.5, 0.5, 0.5247], ["N", 0.6667, 0.8333, 0.5247], ["N", 0.5, 0.0, 0.5247], ["N", 0.6667, 0.3333, 0.5247], ["N", 0.8333, 0.6667, 0.5247], ["N", 0.8333, 0.1667, 0.5247], ["Ga", 0.0, 0.5, 0.4833], ["Ga", 0.1667, 0.8333, 0.4833], ["Ga", 0.0, 0.0, 0.4833], ["Ga", 0.1667, 0.3333, 0.4833], ["Ga", 0.3333, 0.6667, 0.4833], ["Ga", 0.3333, 0.1667, 0.4833], ["Ga", 0.5, 0.5, 0.4833], ["Ga", 0.6667, 0.8333, 0.4833], ["Ga", 0.5, 0.0, 0.4833], ["Ga", 0.6667, 0.3333, 0.4833], ["Ga", 0.8333, 0.6667, 0.4833], ["Ga", 0.8333, 0.1667, 0.4833], ["N", 0.1667, 0.6667, 0.4698], ["N", 0.3333, 1.0, 0.4698], ["N", 0.1667, 0.1667, 0.4698], ["N", 0.3333, 0.5, 0.4698], ["N", 0.5, 0.8333, 0.4698], ["N", 0.5, 0.3333, 0.4698], ["N", 0.6667, 0.6667, 0.4698], ["N", 0.8333, 1.0, 0.4698], ["N", 0.6667, 0.1667, 0.4698], ["N", 0.8333, 0.5, 0.4698], ["N", 0.0, 0.8333, 0.4698], ["N", 1.0, 0.3333, 0.4698], ["Ga", 0.1667, 0.6667, 0.4284], ["Ga", 0.3333, 1.0, 0.4284], ["Ga", 0.1667, 0.1667, 0.4284], ["Ga", 0.3333, 0.5, 0.4284], ["Ga", 0.5, 0.8333, 0.4284], ["Ga", 0.5, 0.3333, 0.4284], ["Ga", 0.6667, 0.6667, 0.4284], ["Ga", 0.8333, 1.0, 0.4284], ["Ga", 0.6667, 0.1667, 0.4284], ["Ga", 0.8333, 0.5, 0.4284], ["Ga", 0.0, 0.8333, 0.4284], ["Ga", 1.0, 0.3333, 0.4284], ["N", 0.0, 0.5, 0.4149], ["N", 0.1667, 0.8333, 0.4149], ["N", 0.0, 0.0, 0.4149], ["N", 0.1667, 0.3333, 0.4149], ["N", 0.3333, 0.6667, 0.4149], ["N", 0.3333, 0.1667, 0.4149], ["N", 0.5, 0.5, 0.4149], ["N", 0.6667, 0.8333, 0.4149], ["N", 0.5, 0.0, 0.4149], ["N", 0.6667, 0.3333, 0.4149], ["N", 0.8333, 0.6667, 0.4149], ["N", 0.8333, 0.1667, 0.4149], ["Ga", 0.0, 0.5, 0.3735], ["Ga", 0.1667, 0.8333, 0.3735], ["Ga", 0.0, 0.0, 0.3735], ["Ga", 0.1667, 0.3333, 0.3735], ["Ga", 0.3333, 0.6667, 0.3735], ["Ga", 0.3333, 0.1667, 0.3735], ["Ga", 0.5, 0.5, 0.3735], ["Ga", 0.6667, 0.8333, 0.3735], ["Ga", 0.5, 0.0, 0.3735], ["Ga", 0.6667, 0.3333, 0.3735], ["Ga", 0.8333, 0.6667, 0.3735], ["Ga", 0.8333, 0.1667, 0.3735], ["N", 0.1667, 0.6667, 0.36], ["N", 0.3333, 1.0, 0.36], ["N", 0.1667, 0.1667, 0.36], ["N", 0.3333, 0.5, 0.36], ["N", 0.5, 0.8333, 0.36], ["N", 0.5, 0.3333, 0.36], ["N", 0.6667, 0.6667, 0.36], ["N", 0.8333, 1.0, 0.36], ["N", 0.6667, 0.1667, 0.36], ["N", 0.8333, 0.5, 0.36], ["N", 0.0, 0.8333, 0.36], ["N", 1.0, 0.3333, 0.36], ["H", 0.3333, 1.0, 0.3384], ["H", 0.1667, 0.1667, 0.3384], ["H", 0.3333, 0.5, 0.3384], ["H", 0.5, 0.8333, 0.3384], ["H", 0.6667, 0.6667, 0.3384], ["H", 0.6667, 0.1667, 0.3384], ["H", 0.8333, 0.5, 0.3384], ["H", 0.0, 0.8333, 0.3384], ["H", 1.0, 0.3333, 0.3384], ["Ga", 0.0018, 0.494, 0.0021], ["Ga", 0.1662, 0.8273, 0.9972], ["Ga", 0.0059, 0.9971, 0.9998], ["Ga", 0.1731, 0.3307, 1.0], ["Ga", 0.3312, 0.6614, 0.9999], ["Ga", 0.3388, 0.1662, 0.9984], ["Ga", 0.5021, 0.501, 1.0], ["Ga", 0.6673, 0.8325, 0.0018], ["Ga", 0.4938, 0.9901, 0.9982], ["Ga", 0.6666, 0.3362, 0.0012], ["Ga", 0.8367, 0.668, 0.0014], ["Ga", 0.8374, 0.167, 0.0008], ["N", 0.1673, 0.6639, 0.0139], ["N", 0.3323, 0.9955, 0.0122], ["N", 0.171, 0.1634, 0.0134], ["N", 0.3358, 0.4989, 0.0139], ["N", 0.498, 0.8298, 0.0137], ["N", 0.5014, 0.3345, 0.014], ["N", 0.6684, 0.6662, 0.0143], ["N", 0.8376, 0.9998, 0.0133], ["N", 0.6641, 0.1634, 0.0118], ["N", 0.8347, 0.4985, 0.0142], ["N", 0.0043, 0.8322, 0.0137], ["N", 0.0041, 0.3281, 0.0145], ["Ga", 0.1673, 0.6674, 0.0547], ["Ga", 0.3329, 0.9992, 0.0538], ["Ga", 0.1675, 0.1662, 0.0545], ["Ga", 0.3337, 0.5001, 0.0549], ["Ga", 0.4992, 0.8331, 0.0549], ["Ga", 0.4995, 0.3333, 0.0549], ["Ga", 0.6666, 0.6661, 0.0552], ["Ga", 0.8347, 0.0002, 0.0548], ["Ga", 0.6657, 0.1656, 0.0543], ["Ga", 0.8335, 0.4999, 0.0553], ["Ga", 0.0015, 0.8336, 0.0547], ["Ga", 0.0009, 0.3325, 0.0553], ["N", 0.0, 0.5, 0.0684], ["N", 0.1667, 0.8333, 0.0684], ["N", 0.0, 0.0, 0.0684], ["N", 0.1667, 0.3333, 0.0684], ["N", 0.3333, 0.6667, 0.0684], ["N", 0.3333, 0.1667, 0.0684], ["N", 0.5, 0.5, 0.0684], ["N", 0.6667, 0.8333, 0.0684], ["N", 0.5, 0.0, 0.0684], ["N", 0.6667, 0.3333, 0.0684], ["N", 0.8333, 0.6667, 0.0684], ["N", 0.8333, 0.1667, 0.0684], ["Ga", 0.0, 0.5, 0.1098], ["Ga", 0.1667, 0.8333, 0.1098], ["Ga", 0.0, 0.0, 0.1098], ["Ga", 0.1667, 0.3333, 0.1098], ["Ga", 0.3333, 0.6667, 0.1098], ["Ga", 0.3333, 0.1667, 0.1098], ["Ga", 0.5, 0.5, 0.1098], ["Ga", 0.6667, 0.8333, 0.1098], ["Ga", 0.5, 0.0, 0.1098], ["Ga", 0.6667, 0.3333, 0.1098], ["Ga", 0.8333, 0.6667, 0.1098], ["Ga", 0.8333, 0.1667, 0.1098], ["N", 0.1667, 0.6667, 0.1233], ["N", 0.3333, 1.0, 0.1233], ["N", 0.1667, 0.1667, 0.1233], ["N", 0.3333, 0.5, 0.1233], ["N", 0.5, 0.8333, 0.1233], ["N", 0.5, 0.3333, 0.1233], ["N", 0.6667, 0.6667, 0.1233], ["N", 0.8333, 1.0, 0.1233], ["N", 0.6667, 0.1667, 0.1233], ["N", 0.8333, 0.5, 0.1233], ["N", 0.0, 0.8333, 0.1233], ["N", 1.0, 0.3333, 0.1233], ["Ga", 0.1667, 0.6667, 0.1647], ["Ga", 0.3333, 1.0, 0.1647], ["Ga", 0.1667, 0.1667, 0.1647], ["Ga", 0.3333, 0.5, 0.1647], ["Ga", 0.5, 0.8333, 0.1647], ["Ga", 0.5, 0.3333, 0.1647], ["Ga", 0.6667, 0.6667, 0.1647], ["Ga", 0.8333, 1.0, 0.1647], ["Ga", 0.6667, 0.1667, 0.1647], ["Ga", 0.8333, 0.5, 0.1647], ["Ga", 0.0, 0.8333, 0.1647], ["Ga", 1.0, 0.3333, 0.1647], ["N", 0.0, 0.5, 0.1782], ["N", 0.1667, 0.8333, 0.1782], ["N", 0.0, 0.0, 0.1782], ["N", 0.1667, 0.3333, 0.1782], ["N", 0.3333, 0.6667, 0.1782], ["N", 0.3333, 0.1667, 0.1782], ["N", 0.5, 0.5, 0.1782], ["N", 0.6667, 0.8333, 0.1782], ["N", 0.5, 0.0, 0.1782], ["N", 0.6667, 0.3333, 0.1782], ["N", 0.8333, 0.6667, 0.1782], ["N", 0.8333, 0.1667, 0.1782], ["Ga", 0.0, 0.5, 0.2196], ["Ga", 0.1667, 0.8333, 0.2196], ["Ga", 0.0, 0.0, 0.2196], ["Ga", 0.1667, 0.3333, 0.2196], ["Ga", 0.3333, 0.6667, 0.2196], ["Ga", 0.3333, 0.1667, 0.2196], ["Ga", 0.5, 0.5, 0.2196], ["Ga", 0.6667, 0.8333, 0.2196], ["Ga", 0.5, 0.0, 0.2196], ["Ga", 0.6667, 0.3333, 0.2196], ["Ga", 0.8333, 0.6667, 0.2196], ["Ga", 0.8333, 0.1667, 0.2196], ["N", 0.1667, 0.6667, 0.2331], ["N", 0.3333, 1.0, 0.2331], ["N", 0.1667, 0.1667, 0.2331], ["N", 0.3333, 0.5, 0.2331], ["N", 0.5, 0.8333, 0.2331], ["N", 0.5, 0.3333, 0.2331], ["N", 0.6667, 0.6667, 0.2331], ["N", 0.8333, 1.0, 0.2331], ["N", 0.6667, 0.1667, 0.2331], ["N", 0.8333, 0.5, 0.2331], ["N", 0.0, 0.8333, 0.2331], ["N", 1.0, 0.3333, 0.2331], ["H", 0.3333, 1.0, 0.2547], ["H", 0.1667, 0.1667, 0.2547], ["H", 0.3333, 0.5, 0.2547], ["H", 0.5, 0.8333, 0.2547], ["H", 0.6667, 0.6667, 0.2547], ["H", 0.6667, 0.1667, 0.2547], ["H", 0.8333, 0.5, 0.2547], ["H", 0.0, 0.8333, 0.2547], ["H", 1.0, 0.3333, 0.2547], ["O", 0.1602, 0.1201, 0.8095], ["O", 0.1169, 0.9744, 0.6929], ["Er", 0.869, 0.8147, 0.7703], ["O", 0.5163, 0.0013, 0.6331], ["Mg", 0.993, 0.1152, 0.7926], ["O", 0.8324, 0.6627, 0.9626], ["O", 0.1698, 0.4981, 0.6897], ["Er", 0.1947, 0.1635, 0.9322], ["O", 0.4501, 0.3341, 0.8395], ["O", 0.6872, 0.8578, 0.632], ["Mg", 0.2345, 0.074, 0.7753], ["O", 0.4923, 0.6512, 0.6826], ["Mg", 0.1434, 0.6276, 0.9422], ["Er", 0.0057, 0.8111, 0.9283], ["Mg", 0.9717, 0.9873, 0.7188], ["Er", 0.2625, 0.3543, 0.8282], ["Mg", 0.5866, 0.5407, 0.8222], ["O", 0.1534, 0.7995, 0.9591], ["O", 0.264, 0.9532, 0.8472], ["Er", 0.3335, 0.9562, 0.8903], ["O", 0.3152, 0.147, 0.6322], ["Er", 0.4876, 0.1293, 0.832], ["O", 0.9051, 0.0313, 0.7552], ["O", 0.8322, 0.7833, 0.7222], ["O", 0.9758, 0.6045, 0.9184], ["O", 0.0219, 0.3524, 0.7418], ["O", 0.1837, 0.3617, 0.6312], ["Er", 0.1319, 0.8048, 0.7173], ["O", 0.5118, 0.7077, 0.909], ["O", 0.0495, 0.7528, 0.8114], ["O", 0.6014, 0.7167, 0.8448], ["Mg", 0.4938, 0.009, 0.7645], ["O", 0.5144, 0.5141, 0.9607], ["O", 0.8708, 0.1722, 0.6338], ["Er", 0.6532, 0.9215, 0.8198], ["O", 0.4054, 0.0847, 0.7885], ["O", 0.9905, 0.4958, 0.6311], ["O", 0.5985, 0.4233, 0.7369], ["Mg", 0.8674, 0.5778, 0.8155], ["O", 0.4564, 0.604, 0.7411], ["Mg", 0.3091, 0.482, 0.6621], ["O", 0.1491, 0.4813, 0.9181], ["Er", 0.8183, 0.4584, 0.659], ["Er", 0.3507, 0.9973, 0.6568], ["O", 0.4832, 0.5043, 0.6314], ["O", 0.1848, 0.3321, 0.9614], ["O", 0.8083, 0.8137, 0.917], ["Er", 0.4755, 0.3337, 0.6542], ["O", 0.3182, 0.8367, 0.7444], ["Mg", 0.8452, 0.5046, 0.949], ["O", 0.5544, 0.8733, 0.7791], ["Er", 0.8143, 0.1491, 0.7292], ["O", 0.6436, 0.3162, 0.6324], ["Er", 0.231, 0.7357, 0.8348], ["Er", 0.4396, 0.7801, 0.7127], ["O", 0.5085, 0.9843, 0.9581], ["Er", 0.3462, 0.5054, 0.93], ["Mg", 0.519, 0.3577, 0.9408], ["Mg", 0.5011, 0.3373, 0.8802], ["Mg", 0.5358, 0.689, 0.6434], ["O", 0.7402, 0.5895, 0.7861], ["Er", 0.0651, 0.1783, 0.6542], ["O", 0.6477, 0.4623, 0.6828], ["Er", 0.6319, 0.6105, 0.7096], ["O", 0.3653, 0.1896, 0.9605], ["Mg", 0.0637, 0.443, 0.78], ["O", 0.8709, 0.9247, 0.8116], ["Er", 0.1682, 0.6409, 0.6555], ["Mg", 0.0087, 0.4822, 0.7128], ["Mg", 0.1437, 0.5164, 0.8796], ["Mg", 0.6579, 0.1666, 0.9534], ["Er", 0.8656, 0.5327, 0.8797], ["O", 0.8242, 0.6434, 0.6333], ["O", 0.8872, 0.4324, 0.7959], ["O", 0.258, 0.7294, 0.8817], ["Mg", 0.0206, 0.3261, 0.9423], ["O", 0.0116, 0.991, 0.9603], ["O", 0.5053, 0.1606, 0.8799], ["O", 0.1616, 0.827, 0.6334], ["O", 0.6649, 0.4901, 0.9056], ["Mg", 0.8881, 0.3111, 0.8262], ["O", 0.7324, 0.5385, 0.8462], ["Er", 0.427, 0.4093, 0.7595], ["O", 0.6373, 0.972, 0.7022], ["O", 0.6711, 0.3409, 0.9606], ["Mg", 0.4095, 0.6729, 0.7786], ["O", 0.2215, 0.6323, 0.792], ["O", 0.4163, 0.5053, 0.7983], ["O", 0.274, 0.3095, 0.6834], ["O", 0.9383, 0.7634, 0.8728], ["O", 0.9996, 0.9887, 0.6314], ["O", 0.0053, 0.6055, 0.7442], ["O", 0.0909, 0.8935, 0.758], ["O", 0.2876, 0.5193, 0.8563], ["Mg", 0.6128, 0.2817, 0.7108], ["Mg", 0.6799, 0.6783, 0.9455], ["Er", 0.7856, 0.4382, 0.7584], ["O", 0.7016, 0.141, 0.8267], ["Er", 0.0537, 0.9181, 0.8377], ["O", 0.6556, 0.1951, 0.7472], ["O", 0.0461, 0.2988, 0.8082], ["O", 0.4409, 0.1644, 0.6893], ["O", 0.2517, 0.2171, 0.7436], ["O", 0.1766, 0.9889, 0.9073], ["Er", 0.6929, 0.0223, 0.6566], ["Er", 0.8478, 0.004, 0.9374], ["Er", 0.7093, 0.6906, 0.8798], ["O", 0.8317, 0.1728, 0.9608], ["Mg", 0.2778, 0.1615, 0.7055], ["O", 0.0081, 0.1744, 0.9166], ["O", 0.9714, 0.1438, 0.6974], ["O", 0.9901, 0.4701, 0.964], ["O", 0.9863, 0.473, 0.854], ["O", 0.329, 0.6607, 0.9606], ["Er", 0.9799, 0.8165, 0.6556], ["O", 0.0012, 0.6503, 0.6831], ["O", 0.4565, 0.8653, 0.8417], ["Mg", 0.4976, 0.8127, 0.9446], ["O", 0.664, 0.8318, 0.963], ["Mg", 0.4391, 0.7087, 0.8686], ["Mg", 0.144, 0.3278, 0.7134], ["Mg", 0.1452, 0.7443, 0.7737], ["O", 0.814, 0.341, 0.7011], ["O", 0.3503, 0.6623, 0.6329], ["O", 0.3765, 0.3384, 0.9106], ["O", 0.2998, 0.8205, 0.6859]]}, "structure_after_r2scan": {"lattice_angstrom": [[9.567, 5.524, 0.0], [-9.567, 5.524, 0.0], [0.0, 0.0, 47.308]], "sites_fractional": [["Ga", 0.9968, 0.4989, 0.5933], ["Ga", 0.1665, 0.834, 0.5932], ["Ga", 0.001, 0.0011, 0.5925], ["Ga", 0.1709, 0.3417, 0.5924], ["Ga", 0.3348, 0.6668, 0.5933], ["Ga", 0.3298, 0.165, 0.593], ["Ga", 0.4972, 0.5013, 0.5923], ["Ga", 0.6745, 0.8421, 0.5926], ["Ga", 0.5045, 0.0019, 0.5935], ["Ga", 0.6638, 0.3318, 0.5939], ["Ga", 0.8303, 0.6633, 0.5944], ["Ga", 0.8423, 0.1729, 0.5943], ["N", 0.1673, 0.6677, 0.5804], ["N", 0.3354, 0.9996, 0.5801], ["N", 0.1665, 0.1695, 0.5795], ["N", 0.3352, 0.5043, 0.5781], ["N", 0.5023, 0.835, 0.5799], ["N", 0.4977, 0.3333, 0.5798], ["N", 0.6676, 0.6697, 0.5803], ["N", 0.8379, 0.0055, 0.5791], ["N", 0.6713, 0.1684, 0.5806], ["N", 0.8299, 0.4985, 0.5796], ["N", 0.9991, 0.832, 0.5801], ["N", 0.0021, 0.3371, 0.5791], ["Ga", 0.1668, 0.6666, 0.5387], ["Ga", 0.3338, 0.9999, 0.5385], ["Ga", 0.1667, 0.1673, 0.5384], ["Ga", 0.3334, 0.5006, 0.5377], ["Ga", 0.5001, 0.8335, 0.5385], ["Ga", 0.4999, 0.3334, 0.5385], ["Ga", 0.6671, 0.6672, 0.5386], ["Ga", 0.834, 0.0012, 0.5381], ["Ga", 0.6679, 0.1672, 0.5389], ["Ga", 0.8327, 0.4998, 0.5386], ["Ga", 0.9995, 0.8327, 0.5386], ["Ga", 1.0, 0.3336, 0.5383], ["N", 0.0, 0.5, 0.5247], ["N", 0.1667, 0.8333, 0.5247], ["N", 0.0, 0.0, 0.5247], ["N", 0.1667, 0.3333, 0.5247], ["N", 0.3333, 0.6667, 0.5247], ["N", 0.3333, 0.1667, 0.5247], ["N", 0.5, 0.5, 0.5247], ["N", 0.6667, 0.8333, 0.5247], ["N", 0.5, 0.0, 0.5247], ["N", 0.6667, 0.3333, 0.5247], ["N", 0.8333, 0.6667, 0.5247], ["N", 0.8333, 0.1667, 0.5247], ["Ga", 0.0, 0.5, 0.4833], ["Ga", 0.1667, 0.8333, 0.4833], ["Ga", 0.0, 0.0, 0.4833], ["Ga", 0.1667, 0.3333, 0.4833], ["Ga", 0.3333, 0.6667, 0.4833], ["Ga", 0.3333, 0.1667, 0.4833], ["Ga", 0.5, 0.5, 0.4833], ["Ga", 0.6667, 0.8333, 0.4833], ["Ga", 0.5, 0.0, 0.4833], ["Ga", 0.6667, 0.3333, 0.4833], ["Ga", 0.8333, 0.6667, 0.4833], ["Ga", 0.8333, 0.1667, 0.4833], ["N", 0.1667, 0.6667, 0.4698], ["N", 0.3333, 1.0, 0.4698], ["N", 0.1667, 0.1667, 0.4698], ["N", 0.3333, 0.5, 0.4698], ["N", 0.5, 0.8333, 0.4698], ["N", 0.5, 0.3333, 0.4698], ["N", 0.6667, 0.6667, 0.4698], ["N", 0.8333, 1.0, 0.4698], ["N", 0.6667, 0.1667, 0.4698], ["N", 0.8333, 0.5, 0.4698], ["N", 0.0, 0.8333, 0.4698], ["N", 1.0, 0.3333, 0.4698], ["Ga", 0.1667, 0.6667, 0.4284], ["Ga", 0.3333, 1.0, 0.4284], ["Ga", 0.1667, 0.1667, 0.4284], ["Ga", 0.3333, 0.5, 0.4284], ["Ga", 0.5, 0.8333, 0.4284], ["Ga", 0.5, 0.3333, 0.4284], ["Ga", 0.6667, 0.6667, 0.4284], ["Ga", 0.8333, 1.0, 0.4284], ["Ga", 0.6667, 0.1667, 0.4284], ["Ga", 0.8333, 0.5, 0.4284], ["Ga", 0.0, 0.8333, 0.4284], ["Ga", 1.0, 0.3333, 0.4284], ["N", 0.0, 0.5, 0.4149], ["N", 0.1667, 0.8333, 0.4149], ["N", 0.0, 0.0, 0.4149], ["N", 0.1667, 0.3333, 0.4149], ["N", 0.3333, 0.6667, 0.4149], ["N", 0.3333, 0.1667, 0.4149], ["N", 0.5, 0.5, 0.4149], ["N", 0.6667, 0.8333, 0.4149], ["N", 0.5, 0.0, 0.4149], ["N", 0.6667, 0.3333, 0.4149], ["N", 0.8333, 0.6667, 0.4149], ["N", 0.8333, 0.1667, 0.4149], ["Ga", 0.0, 0.5, 0.3735], ["Ga", 0.1667, 0.8333, 0.3735], ["Ga", 0.0, 0.0, 0.3735], ["Ga", 0.1667, 0.3333, 0.3735], ["Ga", 0.3333, 0.6667, 0.3735], ["Ga", 0.3333, 0.1667, 0.3735], ["Ga", 0.5, 0.5, 0.3735], ["Ga", 0.6667, 0.8333, 0.3735], ["Ga", 0.5, 0.0, 0.3735], ["Ga", 0.6667, 0.3333, 0.3735], ["Ga", 0.8333, 0.6667, 0.3735], ["Ga", 0.8333, 0.1667, 0.3735], ["N", 0.1667, 0.6667, 0.36], ["N", 0.3333, 1.0, 0.36], ["N", 0.1667, 0.1667, 0.36], ["N", 0.3333, 0.5, 0.36], ["N", 0.5, 0.8333, 0.36], ["N", 0.5, 0.3333, 0.36], ["N", 0.6667, 0.6667, 0.36], ["N", 0.8333, 1.0, 0.36], ["N", 0.6667, 0.1667, 0.36], ["N", 0.8333, 0.5, 0.36], ["N", 0.0, 0.8333, 0.36], ["N", 1.0, 0.3333, 0.36], ["H", 0.3333, 1.0, 0.3384], ["H", 0.1667, 0.1667, 0.3384], ["H", 0.3333, 0.5, 0.3384], ["H", 0.5, 0.8333, 0.3384], ["H", 0.6667, 0.6667, 0.3384], ["H", 0.6667, 0.1667, 0.3384], ["H", 0.8333, 0.5, 0.3384], ["H", 0.0, 0.8333, 0.3384], ["H", 1.0, 0.3333, 0.3384], ["Ga", 0.0, 0.4952, 0.0012], ["Ga", 0.163, 0.8274, 0.997], ["Ga", 0.0038, 0.9979, 0.0], ["Ga", 0.1709, 0.3318, 0.9998], ["Ga", 0.329, 0.6623, 0.9996], ["Ga", 0.3361, 0.1662, 0.9984], ["Ga", 0.4998, 0.5023, 0.0001], ["Ga", 0.6644, 0.833, 0.0015], ["Ga", 0.4907, 0.9894, 0.9984], ["Ga", 0.6649, 0.3388, 0.0009], ["Ga", 0.8346, 0.6689, 0.0008], ["Ga", 0.8362, 0.1682, 0.001], ["N", 0.1652, 0.6644, 0.0135], ["N", 0.3297, 0.9955, 0.0121], ["N", 0.1689, 0.1646, 0.0133], ["N", 0.3336, 0.4998, 0.0137], ["N", 0.4959, 0.83, 0.0137], ["N", 0.4994, 0.3354, 0.0137], ["N", 0.667, 0.6673, 0.0141], ["N", 0.8353, 0.0003, 0.0131], ["N", 0.6624, 0.1649, 0.0114], ["N", 0.8336, 0.5, 0.0138], ["N", 0.0019, 0.8325, 0.0136], ["N", 0.0027, 0.3301, 0.0142], ["Ga", 0.1669, 0.6673, 0.0545], ["Ga", 0.3322, 0.999, 0.0538], ["Ga", 0.1673, 0.1666, 0.0545], ["Ga", 0.3334, 0.5002, 0.0548], ["Ga", 0.4988, 0.8328, 0.0549], ["Ga", 0.4993, 0.3335, 0.0548], ["Ga", 0.6666, 0.6664, 0.055], ["Ga", 0.8343, 0.0001, 0.0548], ["Ga", 0.6653, 0.1659, 0.0542], ["Ga", 0.8335, 0.5003, 0.0551], ["Ga", 0.0011, 0.8334, 0.0546], ["Ga", 0.0011, 0.3332, 0.0551], ["N", 0.0, 0.5, 0.0684], ["N", 0.1667, 0.8333, 0.0684], ["N", 0.0, 0.0, 0.0684], ["N", 0.1667, 0.3333, 0.0684], ["N", 0.3333, 0.6667, 0.0684], ["N", 0.3333, 0.1667, 0.0684], ["N", 0.5, 0.5, 0.0684], ["N", 0.6667, 0.8333, 0.0684], ["N", 0.5, 0.0, 0.0684], ["N", 0.6667, 0.3333, 0.0684], ["N", 0.8333, 0.6667, 0.0684], ["N", 0.8333, 0.1667, 0.0684], ["Ga", 0.0, 0.5, 0.1098], ["Ga", 0.1667, 0.8333, 0.1098], ["Ga", 0.0, 0.0, 0.1098], ["Ga", 0.1667, 0.3333, 0.1098], ["Ga", 0.3333, 0.6667, 0.1098], ["Ga", 0.3333, 0.1667, 0.1098], ["Ga", 0.5, 0.5, 0.1098], ["Ga", 0.6667, 0.8333, 0.1098], ["Ga", 0.5, 0.0, 0.1098], ["Ga", 0.6667, 0.3333, 0.1098], ["Ga", 0.8333, 0.6667, 0.1098], ["Ga", 0.8333, 0.1667, 0.1098], ["N", 0.1667, 0.6667, 0.1233], ["N", 0.3333, 1.0, 0.1233], ["N", 0.1667, 0.1667, 0.1233], ["N", 0.3333, 0.5, 0.1233], ["N", 0.5, 0.8333, 0.1233], ["N", 0.5, 0.3333, 0.1233], ["N", 0.6667, 0.6667, 0.1233], ["N", 0.8333, 1.0, 0.1233], ["N", 0.6667, 0.1667, 0.1233], ["N", 0.8333, 0.5, 0.1233], ["N", 0.0, 0.8333, 0.1233], ["N", 1.0, 0.3333, 0.1233], ["Ga", 0.1667, 0.6667, 0.1647], ["Ga", 0.3333, 1.0, 0.1647], ["Ga", 0.1667, 0.1667, 0.1647], ["Ga", 0.3333, 0.5, 0.1647], ["Ga", 0.5, 0.8333, 0.1647], ["Ga", 0.5, 0.3333, 0.1647], ["Ga", 0.6667, 0.6667, 0.1647], ["Ga", 0.8333, 1.0, 0.1647], ["Ga", 0.6667, 0.1667, 0.1647], ["Ga", 0.8333, 0.5, 0.1647], ["Ga", 0.0, 0.8333, 0.1647], ["Ga", 1.0, 0.3333, 0.1647], ["N", 0.0, 0.5, 0.1782], ["N", 0.1667, 0.8333, 0.1782], ["N", 0.0, 0.0, 0.1782], ["N", 0.1667, 0.3333, 0.1782], ["N", 0.3333, 0.6667, 0.1782], ["N", 0.3333, 0.1667, 0.1782], ["N", 0.5, 0.5, 0.1782], ["N", 0.6667, 0.8333, 0.1782], ["N", 0.5, 0.0, 0.1782], ["N", 0.6667, 0.3333, 0.1782], ["N", 0.8333, 0.6667, 0.1782], ["N", 0.8333, 0.1667, 0.1782], ["Ga", 0.0, 0.5, 0.2196], ["Ga", 0.1667, 0.8333, 0.2196], ["Ga", 0.0, 0.0, 0.2196], ["Ga", 0.1667, 0.3333, 0.2196], ["Ga", 0.3333, 0.6667, 0.2196], ["Ga", 0.3333, 0.1667, 0.2196], ["Ga", 0.5, 0.5, 0.2196], ["Ga", 0.6667, 0.8333, 0.2196], ["Ga", 0.5, 0.0, 0.2196], ["Ga", 0.6667, 0.3333, 0.2196], ["Ga", 0.8333, 0.6667, 0.2196], ["Ga", 0.8333, 0.1667, 0.2196], ["N", 0.1667, 0.6667, 0.2331], ["N", 0.3333, 1.0, 0.2331], ["N", 0.1667, 0.1667, 0.2331], ["N", 0.3333, 0.5, 0.2331], ["N", 0.5, 0.8333, 0.2331], ["N", 0.5, 0.3333, 0.2331], ["N", 0.6667, 0.6667, 0.2331], ["N", 0.8333, 1.0, 0.2331], ["N", 0.6667, 0.1667, 0.2331], ["N", 0.8333, 0.5, 0.2331], ["N", 0.0, 0.8333, 0.2331], ["N", 1.0, 0.3333, 0.2331], ["H", 0.3333, 1.0, 0.2547], ["H", 0.1667, 0.1667, 0.2547], ["H", 0.3333, 0.5, 0.2547], ["H", 0.5, 0.8333, 0.2547], ["H", 0.6667, 0.6667, 0.2547], ["H", 0.6667, 0.1667, 0.2547], ["H", 0.8333, 0.5, 0.2547], ["H", 0.0, 0.8333, 0.2547], ["H", 1.0, 0.3333, 0.2547], ["O", 0.1479, 0.1293, 0.8091], ["O", 0.1137, 0.9793, 0.6931], ["Er", 0.8628, 0.8257, 0.7677], ["O", 0.517, 0.0071, 0.6334], ["Mg", 0.9814, 0.1231, 0.7916], ["O", 0.8273, 0.6624, 0.9619], ["O", 0.1619, 0.5011, 0.6883], ["Er", 0.1856, 0.1646, 0.9328], ["O", 0.4148, 0.3862, 0.8465], ["O", 0.6823, 0.8617, 0.6321], ["Mg", 0.2288, 0.0864, 0.7755], ["O", 0.4866, 0.6588, 0.6827], ["Mg", 0.1399, 0.6318, 0.941], ["Er", 0.9962, 0.8117, 0.9286], ["Mg", 0.964, 0.9942, 0.7174], ["Er", 0.24, 0.3788, 0.827], ["Mg", 0.5538, 0.5535, 0.8261], ["O", 0.1415, 0.7971, 0.9589], ["O", 0.2411, 0.9455, 0.8462], ["Er", 0.3111, 0.9642, 0.8883], ["O", 0.3233, 0.1511, 0.6319], ["Er", 0.4746, 0.0885, 0.8311], ["O", 0.8965, 0.0417, 0.7534], ["O", 0.8212, 0.7917, 0.7207], ["O", 0.9684, 0.6076, 0.9159], ["O", 0.0117, 0.3585, 0.7404], ["O", 0.1793, 0.3613, 0.6306], ["Er", 0.1322, 0.8125, 0.717], ["O", 0.5016, 0.7044, 0.9081], ["O", 0.0351, 0.7567, 0.8105], ["O", 0.5882, 0.7342, 0.8461], ["Mg", 0.4887, 0.0179, 0.7633], ["O", 0.5078, 0.5151, 0.9608], ["O", 0.8673, 0.1722, 0.6335], ["Er", 0.6485, 0.9222, 0.8182], ["O", 0.3958, 0.0842, 0.7889], ["O", 0.9877, 0.5033, 0.6317], ["O", 0.5878, 0.429, 0.7355], ["Mg", 0.8463, 0.5862, 0.8128], ["O", 0.4489, 0.6132, 0.74], ["Mg", 0.3019, 0.4843, 0.6615], ["O", 0.1472, 0.4838, 0.917], ["Er", 0.816, 0.4731, 0.6594], ["Er", 0.3535, 0.0035, 0.657], ["O", 0.4802, 0.5072, 0.6313], ["O", 0.18, 0.3345, 0.9611], ["O", 0.8014, 0.8172, 0.9171], ["Er", 0.4731, 0.3385, 0.6543], ["O", 0.3151, 0.8435, 0.7432], ["Mg", 0.8416, 0.5058, 0.9473], ["O", 0.5481, 0.8805, 0.7785], ["Er", 0.8095, 0.1591, 0.7281], ["O", 0.6448, 0.3296, 0.6327], ["Er", 0.2114, 0.7289, 0.8339], ["Er", 0.4397, 0.7909, 0.7119], ["O", 0.5064, 0.9852, 0.9584], ["Er", 0.3399, 0.506, 0.9307], ["Mg", 0.5091, 0.3566, 0.9413], ["Mg", 0.4797, 0.3411, 0.8799], ["Mg", 0.5304, 0.692, 0.6436], ["O", 0.7424, 0.6051, 0.7801], ["Er", 0.0574, 0.1835, 0.654], ["O", 0.6432, 0.4755, 0.6816], ["Er", 0.6242, 0.6168, 0.7091], ["O", 0.3566, 0.1875, 0.9605], ["Mg", 0.0465, 0.4512, 0.7785], ["O", 0.858, 0.9272, 0.8091], ["Er", 0.1658, 0.6475, 0.6557], ["Mg", 0.0034, 0.4903, 0.7117], ["Mg", 0.1253, 0.5356, 0.8806], ["Mg", 0.6559, 0.1675, 0.9551], ["Er", 0.8489, 0.5506, 0.8773], ["O", 0.8313, 0.6572, 0.6334], ["O", 0.8678, 0.4373, 0.7944], ["O", 0.2558, 0.7477, 0.8835], ["Mg", 0.0166, 0.3275, 0.9413], ["O", 0.0062, 0.9912, 0.9604], ["O", 0.4831, 0.1635, 0.8751], ["O", 0.1652, 0.8347, 0.6336], ["O", 0.6545, 0.5008, 0.9042], ["Mg", 0.8715, 0.3182, 0.8254], ["O", 0.7146, 0.5526, 0.8438], ["Er", 0.4247, 0.4257, 0.7588], ["O", 0.6326, 0.9817, 0.7013], ["O", 0.6666, 0.3425, 0.9599], ["Mg", 0.3949, 0.6835, 0.777], ["O", 0.2068, 0.6403, 0.791], ["O", 0.402, 0.5168, 0.7971], ["O", 0.2661, 0.3113, 0.6824], ["O", 0.9215, 0.7732, 0.871], ["O", 0.0034, 0.9968, 0.6317], ["O", 0.0011, 0.6149, 0.743], ["O", 0.0854, 0.9037, 0.7567], ["O", 0.2562, 0.5557, 0.8501], ["Mg", 0.6071, 0.2874, 0.7104], ["Mg", 0.6735, 0.6768, 0.9449], ["Er", 0.7808, 0.4533, 0.756], ["O", 0.6946, 0.1341, 0.8264], ["Er", 0.0394, 0.9219, 0.8355], ["O", 0.6509, 0.2034, 0.7459], ["O", 0.0276, 0.3068, 0.8065], ["O", 0.4371, 0.1712, 0.6884], ["O", 0.2527, 0.2329, 0.7433], ["O", 0.16, 0.991, 0.908], ["Er", 0.6912, 0.0258, 0.6564], ["Er", 0.8451, 0.0043, 0.9386], ["Er", 0.6932, 0.6994, 0.8804], ["O", 0.8303, 0.1738, 0.9609], ["Mg", 0.2751, 0.1692, 0.7056], ["O", 0.0006, 0.1715, 0.9167], ["O", 0.9621, 0.1498, 0.6961], ["O", 0.9865, 0.473, 0.9628], ["O", 0.9647, 0.4802, 0.8541], ["O", 0.3244, 0.6618, 0.9603], ["Er", 0.9882, 0.8273, 0.6556], ["O", 0.0022, 0.6603, 0.6827], ["O", 0.4409, 0.8752, 0.8378], ["Mg", 0.4919, 0.8138, 0.9437], ["O", 0.6581, 0.8317, 0.9626], ["Mg", 0.4227, 0.7215, 0.8685], ["Mg", 0.1368, 0.3335, 0.7127], ["Mg", 0.134, 0.7552, 0.7734], ["O", 0.8087, 0.3532, 0.7], ["O", 0.3436, 0.6634, 0.6327], ["O", 0.3648, 0.3373, 0.9125], ["O", 0.2976, 0.8258, 0.6854]]}, "definitions": "The barrier for holes is the channel's valence edge less the insulator's, and that for electrons is the insulator's conduction edge less the channel's. By our own rule, the glass's valence edge passes over one filled level for every 20 anions, which in oxides usually puts it 0.2 to 0.7 eV under the highest, and with nitrogen can put it further. Its conduction edge passes over up to as many empty levels that are spread over fewer than ten atoms.", "run_times": ["r²SCAN and HSE06 on the channel's crystal in our DFT code (4 atoms): 11 s on 16 vCPUs (Intel Xeon).", "melt, quench and vibrations of the glass with PET-MAD, 6 runs (108 atoms): 2,392 to 3,002 s each on 4 vCPUs (AMD EPYC).", "r²SCAN relaxation of the glass in our DFT code, 6 runs (108 atoms): 88 to 420 s each on 16 vCPUs (AMD EPYC, Intel Xeon).", "levels of the glass in our DFT code, once with HSE06 and twice with dielectric-dependent PBE0, 6 runs (108 atoms): 273 to 500 s each on 16 vCPUs (AMD EPYC, Intel Xeon).", "melt and quench of the insulator on the channel with PET-MAD, 10 runs (294 atoms): 1,045 to 2,207 s each on 16 vCPUs (AMD EPYC).", "r²SCAN relaxation of the stack in our DFT code, 10 runs (384 atoms): 454 to 1,208 s each on 16 vCPUs (AMD EPYC, Intel Xeon)."]}